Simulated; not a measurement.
{"formula": "FeIr7", "space_group": "Fm-3m", "property": "surface energy and work function", "of": {"face": "(1 1 0)", "termination": "half a plane of Ir, with FeIr3 at 1.36 Å beneath it as cut"}, "method": {"name": "r²SCAN on a slab", "program": "dft", "known_error": "In our r²SCAN tests on four faces of Fe and Ni, work functions were 0.25 to 1.0 eV too low, and Fe's mean surface energy matched measurement; other magnets' are untested."}, "notes": ["The slab was started in the crystal's magnetic order, and no other was tried at the face.", "The surface stress is rough: in our test on one face of a metal, it went from 0.8 to 1.9 N/m with the mesh and the thickness.", "The moments are sizes, for each element's outermost atoms, however deep those lie. Each is within a sphere whose radius is about 0.4 of its atom's shortest bond, so a change in that bond at the face changes the value by that alone.", "The cut leaves half of one plane on each side, and a face that ends in a whole plane can have very different values.", "The cut breaks 43.5 Ir–Ir (2.71 Å) and 14.5 Fe–Ir (2.71 Å) bonds per nm², for the two new faces together.", "The slab is bare and stoichiometric. A learned potential (PET-OMat) chose its cut and starting positions, from which r²SCAN relaxed it. A reconstruction may have been missed, and no other thickness was tried.", "The values leave out spin–orbit coupling.", "The remaining notes are on the crystal's structure and ground state.", "r²SCAN can give a metal moments that are too large, or that the real one lacks, and can choose the wrong order."], "caution": "The crystal's structure or ground state is in some doubt; see the notes after the results.", "structure": {"cell": {"a": 7.657}, "sites": [["Fe", "4a", 0, 0, 0], ["Ir", "4b", 0.5, 0.5, 0.5], ["Ir", "24d", 0, 0.25, 0.25]], "relaxed_in": "r²SCAN", "starting_structure": "a calculated one from the Alexandria database", "slab": {"atoms": 32, "thickness_A": 10.8, "surface_cell": {"a": 5.42, "b": 7.64, "gamma": 90.0}}}, "values": {"surface_energy_J_per_m2": 2.9, "work_function_eV": 4.96, "tensile_surface_stress_averaged_over_directions_N_per_m": 2.8, "outer_atoms_move_out_from_slab_middle_A": {"Ir": -0.18}, "moment_within_spheres_of_topmost_atoms_μB": {"Fe": 3.44}, "their_moment_within_spheres_in_the_crystal_μB": {"Fe": 3.39}}, "ground_state": {"method": "r²SCAN", "program": "dft", "energy_above_hull_meV_per_atom": 0, "magnetic_order": "antiferromagnetic"}, "notes_on_the_results": {"notes": ["Another cut of this face gives 2.97 J/m², as the mean of its two sides.", "The remaining notes are on the crystal's structure and ground state.", "In its magnetic order, a distortion strains the crystal by up to 0.3%, which is averaged out in the structure that is given."]}, "run_times": {"this_property": ["The learned potential PET-OMat, first guess at the structure, which DFT may not use (16 atoms): 9 s on 4 vCPUs (Intel Xeon).", "The learned potential PET-OMat, screening and relaxations of candidate slabs, 3 runs (at most 96 atoms): from 25 s (1 face) to 41 s (7 faces) on 16 vCPUs (Intel Xeon), summing to 92 s.", "r²SCAN relaxation in a fixed cell, 3 runs (spin-polarised, cell with vacuum, 4 steps): from 57 s (32 atoms, 49 k-points) to 4.6 min (48 atoms, 28 k-points) on 16 vCPUs, summing to 7.3 min.", "r²SCAN relaxation in a fixed cell (32 atoms, 35 k-points, spin-polarised, cell with vacuum, 5 steps): 6 s on one H100 GPU.", "r²SCAN single point (48 atoms, 60 k-points, spin-polarised, cell with vacuum): 9 s on one H100 GPU.", "r²SCAN single point, 5 runs (spin-polarised): from 32 s (16 atoms, 900 k-points) to 2.9 min (32 atoms, 80 k-points, cell with vacuum) on 16 vCPUs (AMD EPYC), summing to 6.9 min.", "r²SCAN single point (32 atoms, 80 k-points, spin-polarised, cell with vacuum): 8.4 min on 4 vCPUs (Intel Xeon Platinum 8488C).", "Together these used 4.8 vCPU-hours and 15 s of an H100.", "These runs were for 4 cuts of its faces together."]}}